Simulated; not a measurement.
{"formula": "Zr2ON2", "space_group": "P1", "property": "band gap under pressure", "method": {"name": "r²SCAN, from cells of slightly less and more volume with the shape and atoms relaxed, at 0 K", "program": "dft", "known_error": "In our tests of r²SCAN on nine mostly stiff crystals without moments, the gap's dE/d ln V was on average 1.0 eV from the measured one and its dE/dP 7 meV per GPa, though a soft crystal's error per GPa can be many times that."}, "notes": ["The remaining notes are on the crystal's structure and ground state.", "The gap in r²SCAN is typically 20 to 30% too narrow, by our tests."], "caution": "Some of these results are doubtful; see the notes after them.", "values": {"gap_slope_with_pressure_meV_per_GPa": -3.2, "gap_slope_with_log_volume_eV": 0.68, "least_direct_gap_slope_with_log_volume_eV": 0.08, "hydrostatic_bulk_modulus_GPa": 212}, "structure": {"cell": {"a": 8.776, "b": 8.785, "c": 8.794, "alpha": 109.49, "beta": 109.44, "gamma": 109.38}, "sites": [["Zr", "1a", 0, 0, 0], ["Zr", "1a", 0.0001, 0.4952, 0.5037], ["Zr", "1a", 0.0305, 0.2351, 0.7138], ["Zr", "1a", 0.2137, 0.4515, 0.1718], ["Zr", "1a", 0.2412, 0.6901, 0.9569], ["Zr", "1a", 0.2663, 0.2159, 0.4764], ["Zr", "1a", 0.2871, 0.9577, 0.7471], ["Zr", "1a", 0.4656, 0.1802, 0.2175], ["Zr", "1a", 0.4935, 0.4168, 0.9267], ["Zr", "1a", 0.4975, 0.9235, 0.4316], ["Zr", "1a", 0.53, 0.7405, 0.719], ["Zr", "1a", 0.7133, 0.4504, 0.6694], ["Zr", "1a", 0.737, 0.1908, 0.9545], ["Zr", "1a", 0.7553, 0.708, 0.4541], ["Zr", "1a", 0.7787, 0.9492, 0.2456], ["Zr", "1a", 0.9691, 0.6726, 0.2183], ["O", "1a", 0.0079, 0.2385, 0.443], ["O", "1a", 0.0199, 0.9345, 0.2267], ["O", "1a", 0.2001, 0.9301, 0.9525], ["O", "1a", 0.4774, 0.6574, 0.4335], ["O", "1a", 0.5203, 0.9455, 0.1857], ["O", "1a", 0.7665, 0.4451, 0.9338], ["O", "1a", 0.7998, 0.7444, 0.7366], ["O", "1a", 0.9848, 0.432, 0.2344], ["N", "1a", 0.0195, 0.7467, 0.4922], ["N", "1a", 0.2162, 0.7189, 0.2044], ["N", "1a", 0.232, 0.1582, 0.6851], ["N", "1a", 0.2592, 0.2488, 0.235], ["N", "1a", 0.2825, 0.6945, 0.7265], ["N", "1a", 0.2971, 0.4804, 0.9793], ["N", "1a", 0.4828, 0.4773, 0.7028], ["N", "1a", 0.4894, 0.1715, 0.4742], ["N", "1a", 0.5108, 0.9771, 0.6902], ["N", "1a", 0.5206, 0.2146, 0.0063], ["N", "1a", 0.7075, 0.6754, 0.1897], ["N", "1a", 0.7145, 0.4365, 0.421], ["N", "1a", 0.7384, 0.9655, 0.9969], ["N", "1a", 0.777, 0.9765, 0.5022], ["N", "1a", 0.9772, 0.1947, 0.9209], ["N", "1a", 0.9775, 0.4662, 0.7359]], "relaxed_in": "r²SCAN", "starting_structure": "a calculated one from the Materials Project"}, "ground_state": {"method": "r²SCAN", "program": "dft", "energy_above_hull_meV_per_atom": 0, "band_gap_eV": 2.1, "magnetic_order": "none"}, "notes_on_the_results": {"notes": ["With 2% less and more volume (steps of 0.02 in ln V), and the shape and atoms relaxed, the pressure changes by +4.43 and −4.05 GPa, which is a bulk modulus of 212 GPa. Each 1% of volume changes a by 0.32%, b by 0.33% and c by 0.34%, and the angles too.", "The r²SCAN gap changes by −14 meV when squeezed and by +13 meV when stretched, so dE/d ln V is 0.68 eV and dE/dP is −3.2 meV per GPa.", "The least direct gap changes by −2 meV when squeezed and by +1 meV when stretched, so its dE/d ln V is 0.08 eV and its dE/dP is −0.4 meV per GPa.", "A slope of under 1 eV in the volume is within the method's error, so even its sign is unsure."]}, "run_times": {"this_property": ["r²SCAN relaxation in a fixed cell, 9 runs (40 atoms, 96 k-points): from 74 s (3 steps) to 2.8 min (5 steps) on 16 vCPUs (AMD EPYC), summing to 19 min.", "r²SCAN single point with band energies, 3 runs (40 atoms, 3×3×3 k-mesh, bands at 54 k-points): 27 to 40 s each on 16 vCPUs (AMD EPYC), summing to 1.7 min.", "Together these used 5.6 vCPU-hours."]}}